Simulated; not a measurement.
{"subject": "A step of wet etching: the In–N bond of InCl₂(H₂O)–NHIn(OH)₂(H₂O), attacked in water by F⁻, with 3 further water molecules", "context": "The cluster is a free molecule that stands for one site of InN, with no lattice to hold it. A metal starts with at most four neighbours here, fewer than it has in many solids, and so may react far more easily than its film. Its levels include its uptake of water, which is taken to be fast, so they aren't like for like with a nonmetal's. It can take up only the case's own few waters, which it shares with any second metal, so it may still have too few. The etchant is met in ammonium fluoride and buffered HF. Clusters and etchants are crossed systematically, so this needn't be a workable etch, and one step's rate isn't a film's etch rate.", "cluster_smiles": "[OH][In]([OH])(<-[OH2])[NH:2][In:1](<-[OH2])([Cl])[Cl]", "etchant_smiles": "[F-:3]", "numbered_atoms": "1 is the centre, 2 leaves it, and 3 or an atom like it attacks. Protons on N, O, S and halogens are free to move, so the names are of the starting forms.", "total_charge": -1, "method": {"search": "A learned potential (OrbMol-v2), with a correction for the solvent that we fitted to DFT, searched at random for the complexes, intermediates and saddles, with protons passing directly or by way of the other molecules. It kept only paths on which the named etchant breaks the named bond, though a water may bind the centre too, and which leave the cluster's other bonds whole. So an attack by another of the molecules, on another bond or on a capping group may be faster. It also left out structures with a further bridge to a metal, which can be much lower. Most of that search ran on a quicker network that we taught to copy the potential, which then refined the lowest. A second search tried more of the waters on each metal, and other ways of sharing them and their protons, at the minima and saddles of the likelier paths, and a third did so again at those that then seemed to decide the barrier. DFT converged those that seemed clearly lower, and ωB97M-V chose among them. B3LYP-D4 binds each of a metal's ligands about 10 kJ/mol more weakly than ωB97M-V. That, and its liking for H₃O⁺, were then allowed for in choosing those forms, the paths and the side wells. All structures are closed shells, so no path by way of radicals, or of the solid's own electrons and holes, was searched.", "structures_and_vibrations": "B3LYP-D4 in PySCF, in a C-PCM continuum of water with SMD's radii (but at least 2 Å for metals), then converged the lowest candidates, followed each saddle downhill to both its ends by relaxations in short steps, and gave the vibrations, by differences of its forces. Its basis is def2-SVP on H to F, and def2-TZVP on heavier atoms without the main groups' f functions, with diffuse functions on N, chalcogens and halogens. Every structure, vibration and energy here is from DFT or beyond. ", "energies": "Final energies are single points by PySCF, in the def2-TZVPD basis with density fitting, in SMD's continuum of water at 25 °C, with SMD18's radii for Br and I and at least 2 Å for each metal. Elements past Kr have def2's scalar-relativistic core potentials, and there is no other relativity, no spin–orbit coupling and no counterpoise correction. The second continuum is C-PCM, with 1.2 times the van der Waals radii (1.32 Å for H, and at least 2.4 Å for metals) and no surface tensions. The values in a vacuum are on the same structures. There most ions with two or more negative charges don't bind their last electrons, which only the basis holds in. CCSD(T) is a composite estimate of its basis limit in a vacuum, with ωB97M-V's solvation energy added: Hartree–Fock in quadruple zeta, MP2's correlation extrapolated from triple and quadruple zeta (both by PySCF), and Psi4's DLPNO-CCSD(T) less its local MP2 in triple zeta, with its normal cut-offs, but for a tight one on pairs and looser ones on triples. The bases are jun-cc-pV(n+d)Z for H, B to F and Al to Cl, cc-pwCVnZ for the d block, and aug-cc-pwCVnZ less its highest diffuse shell for the heavier p block, with core potentials from Cu on. The d block's outer cores and the heavier p block's d shells are correlated, and other cores are frozen. On 14 small reactions of ours, the local approximation was 0.014 eV (0.6% of their mean size) from canonical CCSD(T) on average, and at most 0.04 eV (3%), and bound every complex a little too weakly.", "charges_and_bond_orders": "Charges, Wiberg's bond orders (both in intrinsic atomic orbitals) and frontier levels are ωB97M-V's in SMD. Atoms are numbered by their lines in that point's own structure, and angles are in degrees.", "free_energies": "A free energy adds to each method's energy the zero-point and thermal terms of a rigid rotor and harmonic oscillator, with Grimme's free-rotor entropy for soft modes, at 1 mol/L. Each state is the lowest arrangement that was found for it, with no symmetry number or entropy of conformers, so values are for one bond. Changes of conformer and of hydrogen bonds, the moves of protons away from an intermediate's centre or within the reactants' and products' complexes, and a metal's uptake of water are all taken to be fast.", "barriers_and_rates": "The barrier is the largest rise in free energy along the path, from the separate reactants, their complex, or any intermediate that is reached before that rise's top. B3LYP-D4, with estimated thermal terms, judges which minima off the path are so reached. But where such a minimum seemed deep enough to raise the barrier, and its way in lay within about 30 kJ/mol of that top, ωB97M-V at 25 °C settles it for all methods. Every method's barrier is along the path that is lowest by ωB97M-V, which needn't be its own lowest. Rates are Eyring's, with no tunnelling or recrossing. The continuum is that of pure water at 25 °C at every temperature, which is a rough stand-in for a hot or concentrated bath, and its own entropy is counted in the energy. Bringing molecules together costs a gas's entropy here, so a barrier from the separate reactants probably grows too fast with temperature, by roughly 15 kJ/mol in 100 K, and these rates give no reliable activation energy."}, "known_errors": "These calculations missed their check against measurements, in every method. On 31 measured rates of molecules in water, ωB97M-V's barriers are 13 kJ/mol (17%) off on average, which is over a hundredfold in rate. It orders 49 of 53 clearly different pairs of molecules' rates rightly, but its differences are about as far off as the measured ones are large. Against 19 etch rates of Si, Ge and their compounds, each taken as one site's barrier, it's 27 kJ/mol (30%) off, and orders only 16 of 21 clear pairs rightly, so it doesn't predict selectivities. Its 22 activation energies are 30 kJ/mol (51%) too low on average. No molecule tested an oxidation, fluoride's attack on Si, or any bond of Si or Ge but Si–O, and nothing tested HfO₂, ZrO₂, a low-k film or any III–V compound but AlN. For metals, ωB97M-V's barriers are 15 kJ/mol (29%) too low on average for eight exchanges on dissolved Al and Ga. Against nine etch rates of metals' oxides they are 44 (54%) too low, and order only 8 of 14 clear pairs rightly. In our own tests, three new searches in place of the one, with an earlier and less thorough way of following them up, moved 102 barriers by 4 kJ/mol (6%) on average, 13 of them by over 10, and by at most 26. Converging and vibrating the structures again in a triple-zeta basis on every atom moved 21 smaller cases' barriers by 1.2 kJ/mol (1.4%) on average, and by at most 4. The forces leave out the grid's response. Adding it, on a finer grid, moved 34 structures' free energies by 0.3 kJ/mol on average (0.4% of a typical barrier), and by at most 3.", "separate_reactants": {"about": "The zero of every level is the cluster alone at 1 mol/L, and the etchant together with its waters at 1 mol/L, each in the continuum. The cluster's form has NH₂(In)(In) and OH(In) in place of the named form's NH(In)(In) and OH₂(In), since none was found that is clearly lower by ωB97M-V. Its metal has taken up no more water there, so the other levels include any that it then binds.", "cluster": {"centre": "In6", "centre's_charge": 1.35, "centre's_neighbours": [{"atoms": "In6–N5", "group": "NH₂(In), which leaves", "length_ang": 2.165, "bond_order": 0.48, "charge": -1.01, "hydrogen_bonds_accepted": 0}, {"atoms": "In6–O7", "group": "OH", "length_ang": 2.08, "bond_order": 0.5, "charge": -0.91, "hydrogen_bonds_accepted": 1, "angle_from_the_leaving_atom": 103}, {"atoms": "In6–Cl8", "group": "Cl", "length_ang": 2.408, "bond_order": 0.73, "charge": -0.51, "hydrogen_bonds_accepted": 0, "angle_from_the_leaving_atom": 113}, {"atoms": "In6–Cl9", "group": "Cl", "length_ang": 2.409, "bond_order": 0.72, "charge": -0.51, "hydrogen_bonds_accepted": 0, "angle_from_the_leaving_atom": 109}], "highest_filled_eV": -10.698, "lowest_empty_eV": -0.159}, "etchant_with_its_waters": {"molecules": "F⁻ + 3 H₂O", "highest_filled_eV": -11.043, "imaginary_modes_counted_as_real_per_cm": ["44i"]}}, "mechanism": "binding first: the metal takes a new group, beside its waters or in place of one, and the bond breaks afterwards", "lowest_path_found": [{"point": "the reactants' complex", "molecules": "In₂H₁₃NO₇Cl₂ + F⁻", "free_energy_at_25_C_kJ_per_mol": {"ωB97M-V": -28.1, "PBE0-D3(BJ)": -11.7, "r²SCAN-D4": -40.5, "LC-ωPBE-D3(BJ)": -12.8, "ωB97M-V in C-PCM": -69.3}, "energy_without_thermal_terms_by_ωB97M-V_kJ_per_mol": -121.2, "centre": "In6", "centre's_charge": 1.3, "centre's_neighbours": [{"atoms": "In6–N5", "group": "NH₂(In), which leaves", "length_ang": 2.234, "bond_order": 0.4, "charge": -1.01, "hydrogen_bonds_accepted": 0}, {"atoms": "In6–O7", "group": "OH₂", "length_ang": 2.321, "bond_order": 0.26, "charge": -0.78, "hydrogen_bonds_accepted": 0, "angle_from_the_leaving_atom": 88}, {"atoms": "In6–Cl8", "group": "Cl", "length_ang": 2.535, "bond_order": 0.57, "charge": -0.61, "hydrogen_bonds_accepted": 0, "angle_from_the_leaving_atom": 90}, {"atoms": "In6–Cl9", "group": "Cl", "length_ang": 2.506, "bond_order": 0.61, "charge": -0.58, "hydrogen_bonds_accepted": 0, "angle_from_the_leaving_atom": 168}, {"atoms": "In6–O11", "group": "OH₂", "length_ang": 2.361, "bond_order": 0.24, "charge": -0.76, "hydrogen_bonds_accepted": 0, "angle_from_the_leaving_atom": 82}, {"atoms": "In6–O12", "group": "OH", "length_ang": 2.145, "bond_order": 0.43, "charge": -0.94, "hydrogen_bonds_accepted": 1, "angle_from_the_leaving_atom": 92}]}, {"point": "saddle 1", "what": "Between the two ends of its descents, In6–F10 forms.", "unstable_mode_per_cm": "70i", "that_mode_mostly_changes": ["In6–F10"], "free_energy_at_25_C_kJ_per_mol": {"ωB97M-V": -1.1, "PBE0-D3(BJ)": 14.3, "r²SCAN-D4": -10.4, "LC-ωPBE-D3(BJ)": 13.4, "ωB97M-V in C-PCM": -22.9}, "energy_without_thermal_terms_by_ωB97M-V_kJ_per_mol": -88.6, "centre": "In6", "centre's_charge": 1.3, "centre's_neighbours": [{"atoms": "In6–N5", "group": "NH₂(In), which leaves", "length_ang": 2.183, "bond_order": 0.46, "charge": -0.99, "hydrogen_bonds_accepted": 0}, {"atoms": "In6–O7", "group": "OH₂", "length_ang": 2.298, "bond_order": 0.26, "charge": -0.77, "hydrogen_bonds_accepted": 0, "angle_from_the_leaving_atom": 95}, {"atoms": "In6–Cl8", "group": "Cl", "length_ang": 2.583, "bond_order": 0.52, "charge": -0.6, "hydrogen_bonds_accepted": 1, "angle_from_the_leaving_atom": 88}, {"atoms": "In6–Cl9", "group": "Cl", "length_ang": 2.501, "bond_order": 0.58, "charge": -0.55, "hydrogen_bonds_accepted": 1, "angle_from_the_leaving_atom": 97}, {"atoms": "In6–F10", "group": "F", "length_ang": 2.847, "bond_order": 0.09, "charge": -0.68, "hydrogen_bonds_accepted": 3, "angle_from_the_leaving_atom": 73}, {"atoms": "In6–O12", "group": "OH", "length_ang": 2.07, "bond_order": 0.57, "charge": -0.99, "hydrogen_bonds_accepted": 0, "angle_from_the_leaving_atom": 154}]}, {"point": "intermediate 1", "what": "an intermediate with the bond whole, and a new group other than water on the metal", "molecules": "In₂H₁₁NO₆Cl₂F⁻ + H₂O", "free_energy_at_25_C_kJ_per_mol": {"ωB97M-V": -36.7, "PBE0-D3(BJ)": -18.8, "r²SCAN-D4": -47.8, "LC-ωPBE-D3(BJ)": -21.4, "ωB97M-V in C-PCM": -81.9}, "energy_without_thermal_terms_by_ωB97M-V_kJ_per_mol": -120.8, "centre": "In6", "centre's_charge": 1.32, "centre's_neighbours": [{"atoms": "In6–N5", "group": "NH₂(In), which leaves", "length_ang": 2.211, "bond_order": 0.42, "charge": -1.01, "hydrogen_bonds_accepted": 0}, {"atoms": "In6–O7", "group": "OH₂", "length_ang": 2.307, "bond_order": 0.26, "charge": -0.76, "hydrogen_bonds_accepted": 0, "angle_from_the_leaving_atom": 92}, {"atoms": "In6–Cl8", "group": "Cl", "length_ang": 2.526, "bond_order": 0.59, "charge": -0.6, "hydrogen_bonds_accepted": 0, "angle_from_the_leaving_atom": 91}, {"atoms": "In6–Cl9", "group": "Cl", "length_ang": 2.503, "bond_order": 0.61, "charge": -0.58, "hydrogen_bonds_accepted": 0, "angle_from_the_leaving_atom": 173}, {"atoms": "In6–F10", "group": "F", "length_ang": 2.131, "bond_order": 0.34, "charge": -0.69, "hydrogen_bonds_accepted": 1, "angle_from_the_leaving_atom": 89}, {"atoms": "In6–O12", "group": "OH₂", "length_ang": 2.294, "bond_order": 0.27, "charge": -0.77, "hydrogen_bonds_accepted": 0, "angle_from_the_leaving_atom": 86}]}, {"point": "saddle 2", "what": "Between the two ends of its descents, In6–N5 breaks.", "unstable_mode_per_cm": "113i", "that_mode_mostly_changes": ["N5–In6"], "free_energy_at_25_C_kJ_per_mol": {"ωB97M-V": 33.8, "PBE0-D3(BJ)": 50.0, "r²SCAN-D4": 19.9, "LC-ωPBE-D3(BJ)": 52.4, "ωB97M-V in C-PCM": -8.8}, "energy_without_thermal_terms_by_ωB97M-V_kJ_per_mol": -49.0, "centre": "In6", "centre's_charge": 1.32, "centre's_neighbours": [{"atoms": "In6–N5", "group": "NH₂(In), which leaves", "length_ang": 3.045, "bond_order": 0.1, "charge": -1.03, "hydrogen_bonds_accepted": 1}, {"atoms": "In6–O7", "group": "OH₂", "length_ang": 2.247, "bond_order": 0.29, "charge": -0.76, "hydrogen_bonds_accepted": 0, "angle_from_the_leaving_atom": 89}, {"atoms": "In6–Cl8", "group": "Cl", "length_ang": 2.484, "bond_order": 0.63, "charge": -0.57, "hydrogen_bonds_accepted": 0, "angle_from_the_leaving_atom": 79}, {"atoms": "In6–Cl9", "group": "Cl", "length_ang": 2.484, "bond_order": 0.63, "charge": -0.58, "hydrogen_bonds_accepted": 0, "angle_from_the_leaving_atom": 174}, {"atoms": "In6–F10", "group": "F", "length_ang": 2.097, "bond_order": 0.39, "charge": -0.69, "hydrogen_bonds_accepted": 1, "angle_from_the_leaving_atom": 90}, {"atoms": "In6–O12", "group": "OH", "length_ang": 2.11, "bond_order": 0.46, "charge": -0.92, "hydrogen_bonds_accepted": 1, "angle_from_the_leaving_atom": 74}], "other_imaginary_modes_counted_as_real_per_cm": ["12i"]}, {"point": "the products' complex", "molecules": "InH₅O₃Cl₂F⁻ + InH₈NO₄", "free_energy_at_25_C_kJ_per_mol": {"ωB97M-V": -45.3, "PBE0-D3(BJ)": -25.0, "r²SCAN-D4": -60.1, "LC-ωPBE-D3(BJ)": -31.7, "ωB97M-V in C-PCM": -95.2}, "energy_without_thermal_terms_by_ωB97M-V_kJ_per_mol": -124.8, "centre": "In6", "centre's_charge": 1.34, "centre's_neighbours": [{"atoms": "In6–N5", "group": "NH₃(In), which leaves", "length_ang": 6.182, "bond_order": 0, "charge": -0.81, "hydrogen_bonds_accepted": 0}, {"atoms": "In6–O7", "group": "OH₂", "length_ang": 2.311, "bond_order": 0.25, "charge": -0.76, "hydrogen_bonds_accepted": 0}, {"atoms": "In6–Cl8", "group": "Cl", "length_ang": 2.528, "bond_order": 0.58, "charge": -0.61, "hydrogen_bonds_accepted": 0}, {"atoms": "In6–Cl9", "group": "Cl", "length_ang": 2.522, "bond_order": 0.59, "charge": -0.61, "hydrogen_bonds_accepted": 0}, {"atoms": "In6–F10", "group": "F", "length_ang": 2.089, "bond_order": 0.4, "charge": -0.74, "hydrogen_bonds_accepted": 0}, {"atoms": "In6–O11", "group": "OH", "length_ang": 2.13, "bond_order": 0.43, "charge": -0.93, "hydrogen_bonds_accepted": 1}, {"atoms": "In6–O12", "group": "OH₂", "length_ang": 2.276, "bond_order": 0.27, "charge": -0.77, "hydrogen_bonds_accepted": 0}]}], "barrier": {"at_25_C_kJ_per_mol": {"ωB97M-V": 70.5, "PBE0-D3(BJ)": 68.8, "r²SCAN-D4": 67.8, "LC-ωPBE-D3(BJ)": 73.7, "ωB97M-V in C-PCM": 73.1}, "range_over_the_methods_kJ_per_mol": 5.9, "that_range_as_percent_of_ωB97M-V's_barrier": 8, "by_ωB97M-V_it_runs": "from intermediate 1 to saddle 2", "its_parts_by_ωB97M-V_kJ_per_mol": {"energy_in_a_vacuum": 64.5, "the_continuum": 7.3, "zero_point_energy": -1.5, "thermal_enthalpy": -1.4, "minus_T_times_entropy": 1.6}, "the_same_rise_by_the_structures'_B3LYP-D4_kJ_per_mol": 71.5}, "rates": [{"celsius": 25, "barrier_by_ωB97M-V_kJ_per_mol": 70.5, "log10_of_the_rate_per_second_with_1_mol_per_L_of_etchant": {"ωB97M-V": 0.4, "PBE0-D3(BJ)": 0.7, "r²SCAN-D4": 0.9, "LC-ωPBE-D3(BJ)": -0.1, "ωB97M-V in C-PCM": 0.0}}, {"celsius": 80, "barrier_by_ωB97M-V_kJ_per_mol": 71.0, "log10_of_the_rate_per_second_with_1_mol_per_L_of_etchant": {"ωB97M-V": 2.4, "PBE0-D3(BJ)": 2.6, "r²SCAN-D4": 2.8, "LC-ωPBE-D3(BJ)": 1.9, "ωB97M-V in C-PCM": 2.0}}], "net_reaction": {"about": "That bond's reaction with the neutral reagent, between separate molecules in the continuum with no explicit water, each at 1 mol/L but for water, which is pure. The form of [OH][In]([OH])(<-[OH2])[NH][In](<-[OH2])([Cl])[Cl] that is used has NH₂(In)(In) and OH(In) in place of the named form's NH(In)(In) and OH₂(In), since none was found that is clearly lower by ωB97M-V. The form of [NH2][In]([OH])([OH])<-[OH2] that is used has NH₃(In) and OH(In) in place of the named form's NH₂(In) and OH₂(In), since none was found that is clearly lower by ωB97M-V. Against eight measured equilibria, ωB97M-V's net reactions are 28 kJ/mol (109%) too favourable for the four in which HF replaces a borate's OH, and 6 (47%) off on average for the rest. Against the NBS tables (Wagman et al., J. Phys. Chem. Ref. Data 11, Suppl. 2, 1982), ωB97M-V in SMD hydrates a lone HF 14 kJ/mol (43%) too weakly, and a water 4 kJ/mol (16%) too strongly, which by itself makes the side with HF too high.", "smiles": "F + [OH][In]([OH])(<-[OH2])[NH][In](<-[OH2])([Cl])[Cl] >> [NH2][In]([OH])([OH])<-[OH2] + [OH2]->[In]([F])([Cl])[Cl]", "free_energy_at_25_C_kJ_per_mol": {"ωB97M-V": -25.8, "PBE0-D3(BJ)": -17.4, "r²SCAN-D4": -25.6, "LC-ωPBE-D3(BJ)": -24.2, "CCSD(T)": -23.0, "ωB97M-V in C-PCM": -19.8}, "energy_without_thermal_terms_by_ωB97M-V_kJ_per_mol": -5.7}, "starts_in_the_search": 10938, "series": ["MCl₂(H₂O)–NHM(OH)₂(H₂O), in which what changes is the element M", "InCl₂(H₂O)–NHIn(OH)₂(H₂O) with each etchant"], "structures_ang": {"the separate cluster": ["O 1.449 1.134 -2.695", "In 0.020 0.400 -1.430", "O -0.053 1.906 0.174", "O -1.942 0.134 -1.942", "N 0.680 -1.313 -0.288", "In -0.035 -1.411 1.753", "O -0.065 0.584 2.338", "Cl 1.431 -2.674 3.185", "Cl -2.232 -2.399 1.760", "H 1.020 1.596 -3.432", "H 0.714 2.503 0.166", "H 0.394 -2.168 -0.777", "H -0.067 1.439 1.101", "H 1.706 -1.327 -0.278", "H -0.806 0.775 2.934", "H -2.212 0.821 -2.571"], "the reactants' complex": ["O -2.766 -0.258 2.664", "In -1.156 -0.025 1.408", "O -0.256 -2.128 1.711", "O -1.762 2.109 0.779", "N -1.099 -0.413 -0.702", "In 0.550 0.597 -1.819", "O 1.933 0.187 -0.001", "Cl -0.939 0.769 -3.863", "Cl 2.616 1.266 -3.070", "F 1.656 -2.431 0.081", "O 1.148 -1.637 -2.295", "O 0.098 2.494 -0.925", "O 0.622 0.745 2.213", "H -2.739 -1.145 3.054", "H 0.093 -2.260 2.606", "H -1.698 2.755 1.500", "H -1.037 2.369 0.087", "H -1.058 -1.421 -0.874", "H 1.965 -0.801 0.103", "H 0.523 -2.285 1.077", "H 1.369 -2.064 -1.409", "H -1.975 -0.098 -1.128", "H -0.087 3.158 -1.605", "H 1.961 -1.682 -2.823", "H 0.523 1.697 2.369", "H 1.516 0.501 0.861"], "saddle 1": ["O -2.807 -1.020 2.500", "In -1.145 -0.296 1.550", "O 0.007 -2.227 1.130", "O -1.951 1.920 1.685", "N -0.968 0.044 -0.570", "In 0.800 1.115 -1.271", "O 2.051 0.672 0.605", "Cl -0.234 1.098 -3.638", "Cl 0.128 3.367 -0.415", "F 1.616 -1.549 -0.690", "O 0.442 -2.144 -2.995", "O 2.683 1.253 -2.119", "O 0.480 0.377 2.669", "H -2.851 -1.981 2.379", "H 0.501 -2.560 1.895", "H -1.405 2.497 1.108", "H -2.862 2.026 1.364", "H -0.996 -0.852 -1.067", "H 2.186 -0.273 0.354", "H 0.697 -2.023 0.407", "H 0.189 -1.269 -3.340", "H -1.779 0.571 -0.907", "H 2.564 1.358 -3.075", "H 0.895 -1.942 -2.138", "H 0.259 1.204 3.123", "H 1.502 0.633 1.455"], "intermediate 1": ["O -2.084 -1.807 2.572", "In -0.715 -0.920 1.295", "O 0.684 -2.529 0.960", "O -2.132 0.980 1.533", "N -0.914 -0.649 -0.843", "In 0.854 0.046 -1.974", "O 1.681 1.191 -0.149", "Cl 0.073 -1.168 -4.046", "Cl 3.023 0.766 -2.995", "F -0.160 1.874 -2.386", "O -1.454 2.805 -0.309", "O 1.931 -1.794 -1.129", "O 0.757 0.368 2.091", "H -1.834 -2.734 2.702", "H 1.248 -2.674 1.733", "H -1.895 1.665 0.843", "H -3.066 0.767 1.382", "H -1.190 -1.541 -1.264", "H 1.357 0.895 0.780", "H 2.861 -1.612 -0.923", "H -0.879 3.478 0.085", "H -1.682 -0.004 -1.046", "H 1.491 -2.117 -0.242", "H -0.948 2.458 -1.093", "H 0.341 1.108 2.559", "H 2.649 1.147 -0.133"], "saddle 2": ["O -2.027 -1.582 2.821", "In -0.897 -0.706 1.333", "O 0.717 -2.334 1.119", "O -2.214 1.260 1.556", "N -1.124 -0.669 -0.760", "In 1.528 0.287 -1.909", "O 2.071 1.105 0.113", "Cl 0.411 -0.569 -3.956", "Cl 3.774 0.817 -2.828", "F 0.753 2.225 -2.111", "O -1.644 2.073 -0.976", "O 1.901 -1.591 -1.025", "O 0.651 0.491 2.114", "H -1.824 -2.529 2.864", "H 1.355 -2.339 1.850", "H -2.060 1.762 0.714", "H -3.168 1.084 1.586", "H -0.689 -1.494 -1.176", "H 2.053 2.073 0.052", "H 1.243 -2.068 0.276", "H -0.802 2.450 -1.315", "H -2.114 -0.738 -1.017", "H 1.782 -2.285 -1.691", "H -1.442 1.106 -1.062", "H 0.283 1.305 2.489", "H 1.483 0.867 0.939"], "the products' complex": ["O -1.493 -1.691 -0.247", "In -1.571 0.471 -0.962", "O -3.448 0.199 -1.795", "O -1.367 1.031 1.052", "N -1.522 2.637 -1.720", "In 2.228 -1.121 1.449", "O 1.927 0.586 -0.081", "Cl 4.243 -1.856 0.110", "Cl 2.473 -2.728 3.377", "F 3.244 0.388 2.476", "O 0.879 -2.335 0.335", "O 0.327 -0.320 2.411", "O 0.237 0.106 -1.970", "H -2.042 -1.851 0.536", "H -3.738 -0.714 -1.646", "H -1.205 1.982 1.141", "H 2.770 0.857 -0.476", "H -1.589 2.674 -2.740", "H 1.301 0.372 -0.861", "H -0.653 3.112 -1.458", "H -2.295 3.195 -1.347", "H -0.519 -1.957 0.014", "H 1.314 -2.641 -0.475", "H 0.510 0.190 3.214", "H 0.311 -0.836 -2.185", "H -0.323 0.249 1.851"]}, "run_times": ["search by a learned potential (OrbMol-v2) plus a model of solvation (26 atoms): 753 s on 32 vCPUs (AMD EPYC).", "convergence of saddles, with the descents to their ends, by B3LYP-D4 in C-PCM water, in PySCF, 2 runs (26 atoms): 1,037 to 1,119 s each on 16 vCPUs (AMD EPYC, Intel Xeon).", "relaxation of the lowest candidates by B3LYP-D4 in C-PCM water, in PySCF, 6 runs (26 atoms): 350 to 722 s each on 16 vCPUs (AMD EPYC, Intel Xeon).", "search by a learned potential (OrbMol-v2) plus a model of solvation, 10 runs (10 to 26 atoms): 42 to 1,032 s each on 16 vCPUs (AMD EPYC, Intel Xeon).", "vibrations by B3LYP-D4 in C-PCM water, in PySCF, 6 runs (26 atoms): 644 to 841 s each on 32 vCPUs (AMD EPYC, Intel Xeon).", "def2-TZVPD single points in PySCF, in four functionals in SMD water, and in ωB97M-V also in C-PCM and a vacuum, 8 runs (26 atoms): 640 to 969 s each on 8 vCPUs (AMD EPYC, Intel Xeon).", "relaxation of the lowest candidates by B3LYP-D4 in C-PCM water, in PySCF (16 atoms): 405 s on 8 vCPUs (AMD EPYC).", "vibrations by B3LYP-D4 in C-PCM water, in PySCF (16 atoms): 334 s on 16 vCPUs (AMD EPYC).", "relaxation of the lowest candidates by B3LYP-D4 in C-PCM water, in PySCF, 4 runs (2 to 11 atoms): 12 to 149 s each on 4 vCPUs (AMD EPYC, Intel Xeon).", "vibrations by B3LYP-D4 in C-PCM water, in PySCF, 4 runs (2 to 11 atoms): 7 to 174 s each on 4 vCPUs (AMD EPYC, Intel Xeon).", "search by a learned potential (OrbMol-v2) plus a model of solvation, 2 runs (2 to 7 atoms): 11 to 129 s each on 4 vCPUs (AMD EPYC).", "def2-TZVPD single points in PySCF, in four functionals in SMD water, and in ωB97M-V also in C-PCM and a vacuum, 5 runs (2 to 16 atoms): 11 to 574 s each on 4 vCPUs (AMD EPYC, Intel Xeon)."]}